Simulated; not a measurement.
{"formula": "CaAgSeF", "space_group": "P4/nmm", "property": "spin–orbit splittings at the band edges", "method": {"name": "r²SCAN with spin–orbit coupling", "program": "dft", "known_error": "In our tests on 11 semiconductors with no atom heavier than tellurium, r²SCAN's split-off energies were typically 5% under the measured ones (in Carrier and Wei, arXiv:cond-mat/0403409), while its gaps are usually too narrow, and its spin splittings have had only one test against measurement (Sakano et al., arXiv:1205.3005)."}, "notes": ["The bands, and so the gap, were made self-consistent with spin–orbit coupling, with no atom moved.", "The crystal has an inversion, which with time reversal keeps every level twofold, so no band's spins are split.", "The remaining notes are on the crystal's structure and ground state.", "r²SCAN puts Cu's and Ag's filled d levels too high, so such a compound's gap is typically 0.6 to 1.1 eV too narrow, and can close."], "values": {"r²SCAN_gap_without_the_coupling_eV": 1.57, "r²SCAN_gap_with_the_coupling_eV": 1.48, "valence_top_at": "Γ", "conduction_bottom_at": "Γ", "valence_spin_splitting_meV": 0, "valence_spin_splitting_coefficient_α_eV_Å": 0, "conduction_spin_splitting_meV": 0, "conduction_spin_splitting_coefficient_α_eV_Å": 0}, "structure": {"origin_choice": 2, "cell": {"a": 3.991, "c": 9.229}, "sites": [["Ag", "2a", 0.75, 0.25, 0], ["Ca", "2c", 0.25, 0.25, 0.3624], ["Se", "2c", 0.25, 0.25, 0.7899], ["F", "2b", 0.75, 0.25, 0.5]], "relaxed_in": "r²SCAN", "starting_structure": "a calculated one, made by putting other elements into a structure from the Materials Project or the Crystallography Open Database and relaxing it with the learned potential PET-OMat"}, "ground_state": {"method": "r²SCAN", "program": "dft", "energy_above_hull_meV_per_atom": 21, "magnetic_order": "none"}, "notes_on_the_results": {"notes": ["Without the coupling, neither edge is a threefold level that lies clear of the other bands, so no split-off energy is given."]}, "run_times": {"this_property": ["r²SCAN+SOC single point with band energies (8 atoms, 64 k-points, with a search for the band edges over many further k-points): 14 s on 16 vCPUs (AMD EPYC)."]}}